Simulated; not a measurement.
{"formula": "Sc2AuAlC", "space_group": "P4/mmm", "property": "Mössbauer parameters", "of": {"nucleus": "197Au"}, "method": {"name": "r²SCAN", "program": "dft", "known_error": "Those of linear gold(I) were 11 to 38% too small, and those of square-planar gold(III) up to 1.9 mm/s off, most of all where the measured one is near zero."}, "notes": ["Spin–orbit coupling is left out, which can move the gradients at and beside Au. In our tests it moved some heavy elements' by next to nothing, and Bi's in Bi₂Se₃ by over half.", "The line was fitted to shifts from −1.47 to +2.45 mm/s, so one outside that range may be further off."], "values": {"sites": {"Au": {"isomer_shift_mm_per_s": null, "quadrupole_splitting_mm_per_s": 0.99, "Vzz_1e21_V_per_m2": 9.36, "asymmetry": 0, "Vzz_axis": "along c"}}}, "structure": {"cell": {"a": 4.549, "c": 3.891}, "sites": [["Sc", "2e", 0, 0.5, 0.5], ["Au", "1a", 0, 0, 0], ["Al", "1c", 0.5, 0.5, 0], ["C", "1d", 0.5, 0.5, 0.5]], "relaxed_in": "r²SCAN", "starting_structure": "a calculated one from the Alexandria database"}, "ground_state": {"method": "r²SCAN", "program": "dft", "energy_above_hull_meV_per_atom": 65, "magnetic_order": "none"}, "notes_on_the_results": {"notes": ["The parameters are for atoms at rest. Velocities are for the γ ray of 77.3 keV. The splitting has the sign of eQVzz, for the ground level's tabulated quadrupole moment Q of +547 mb (Stone, IAEA, INDC(NDS)-0833, 2021).", "At Au the isomer shift comes out as +5.37 mm/s.", "By Löwdin's projections in the DFT code, Au's d orbitals hold 9.57 electrons, and dxy + dx²−y² − (dxz + dyz)/2 − dz² is +0.01, with z along the axis of Vzz. These counts move charge from anions to cations, so they compare only between sites with like neighbours, and to about 0.03 electron. A positive imbalance makes Vzz more positive, but uneven p orbitals, which aren't counted, often outweigh it.", "The isomer shift is against a source in Pt, from the density at the nucleus by a straight line that is fitted to the measured shifts of 12 sites. It misses those by nearly a fifth of their range, so the shift isn't given as a value."]}, "run_times": {"this_property": ["r²SCAN single point with electric field gradients (5 atoms, 4,732 k-points): 29 s on 4 vCPUs (Intel Xeon).", "r²SCAN single point with electric field gradients on a coarser k-mesh as a check (5 atoms, 2,156 k-points): 18 s on 4 vCPUs (Intel Xeon).", "r²SCAN single point (5 atoms, 1,134 k-points): 9 s on 4 vCPUs (AMD EPYC).", "Together these used 3.7 vCPU-minutes."]}}